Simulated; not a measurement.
{"material": "amorphous SiO₂/largely crystalline HfO₂ with an oxide layer of 75% Zr and 25% Hg", "family": "dipole layers between amorphous silica and largely crystalline hafnia", "design": {"dopant": "Zr", "codopant": "Hg", "share": 25}, "added_cations_1e14_per_cm2": {"Hg": 1.81, "Zr": 5.44}, "method": "Learned potentials made this structure. NEP89 quenched the two films, and PET-MAD relaxed them, and then, with every mass set to 25 u, melted the middle of the stack at 5000 K, held it at 3200 K for 4.5 ps, cooled it to 1400 K in 9 ps and then to 100 K, and relaxed it. r²SCAN at 500 eV (PAW, Γ point, dipole correction) then relaxed it for up to 12 steps, towards 0.12 eV/Å. Atoms tagged 0 stayed where the potentials put them, and those tagged 2 moved as one body. The undoped stacks' and crystalline oxides' values were calculated beforehand in the DFT code, with the same PAW files. A threshold shift is the vacuum step of a blank, which is the same stack with a layer of HfO₂, less this stack's.", "check_against_measurements": "This method missed its check: for six elements, differences between mean shifts were 0.32 V off, where 0.25 was allowed and predicting no change gives 0.44. That supports a large change's direction, and not its size. The other quantities are unchecked. No measured shift was compared for Hg. No measured shift was compared for Zr.", "limits": "There is no silicon channel, gate metal or fixed charge, and the layer was put at the interface by hand. The potentials have no explicit long-range electrostatics. PET-MAD's energies favour large dipoles more than r²SCAN's do, so it probably exaggerates differences between layers. The slab's free faces can set its gap. The melt's height is fixed by an assumed volume for each oxide, which the added thickness mostly repeats.", "note": "This is one small glass. Its step scatters from glass to glass by 0.6 to 1.2 V, depending on the layer, so only the mean of many is a prediction. A state's shares are as the DFT code divides it among the atoms, and another division would give other shares.", "zero_of_the_shifts": "The blank only adds HfO₂ to HfO₂, which should shift nothing, yet its vacuum step lies 0.26 ± 0.05 V from that of the stack with no layer, for an unknown cause. So the zero of these shifts is unsure by about that much, and those from the blank were mostly more negative than the measured ones.", "threshold_shift_of_all_cells_V": {"mean": -0.465, "standard_error": 0.078, "cells": 104, "mean_from_the_stack_with_no_layer": -0.166}, "r2SCAN": {"vacuum_step_hafnia_less_silica_eV": 0.52, "slab_gap_eV": 0.952, "highest_filled_state_shares": {"O": 0.95, "Si": 0.0, "Hf": 0.05, "Zr": 0.0, "Hg": 0.0}, "lowest_empty_state_shares": {"O": 0.49, "Si": 0.03, "Hf": 0.0, "Zr": 0.0, "Hg": 0.47}, "threshold_shift_V": -2.222, "largest_force_left_eV_per_angstrom": 0.061, "dopants": {"Hg": {"effective_coordination_number": 2.34, "oxygen_bond_angstrom": 2.126, "share_of_its_oxygens_on_Si": 0.67, "share_of_its_oxygens_on_Hf": 0.5}, "Zr": {"effective_coordination_number": 5.48, "oxygen_bond_angstrom": 2.073, "share_of_its_oxygens_on_Si": 0.21, "share_of_its_oxygens_on_Hf": 0.86}}, "Si_O_Si_bridges": 40, "oxygens_on_one_Si": 16, "O_O_bonds": 0}, "structure_from_the_learned_potentials": {"cell_angstrom": [10.5, 10.5, 29.0], "elements": "O O O O O Si Si Si Si O Si Si O O O O O O O O Si Si O O Si Si O O O O Si O O Si Si O O Si O O Si Si Si Si O Si O O O O O O Si Si O O O Si O O O O O Si O O O O O Si O O Hf O Hf Hf Hf Hf O O O O O O O O O O O Hf O O O O O O O O O O O O O O Hf Hf Hf O O O O O Hf Hf Hf O O O O O Hf Hf Hf Hf Hf Hf O Hf O Hf Hf O O O O O Hf Hf O O Hf O O O O O Zr O O O O Zr O Zr Zr O O O O O Hg Hg O O Zr Zr", "tags": "0110100111100100111001010110001111000011111110111000011100000000001110012211112111212112212221211212122112122121212112121221222211221111212221121111111111111111111111", "positions_angstrom": [[1.5, 6.109, 8.537], [0.491, 1.408, 11.699], [5.278, 7.131, 16.186], [9.453, 1.032, 5.21], [0.575, 8.594, 13.963], [4.208, 8.184, 6.215], [9.647, 2.476, 6.005], [0.357, 8.23, 12.439], [7.875, 1.341, 16.746], [3.731, 9.541, 10.523], [7.334, 4.317, 9.569], [3.072, 6.487, 8.404], [7.533, 4.379, 7.906], [9.774, 7.317, 9.8], [8.498, 3.562, 5.592], [2.8, 2.696, 7.529], [2.297, 1.54, 9.854], [9.779, 5.394, 14.595], [7.492, 7.223, 11.216], [9.347, 2.106, 7.568], [7.524, 4.675, 6.32], [1.769, 2.308, 11.205], [7.769, 8.031, 7.649], [2.88, 2.498, 12.37], [6.704, 9.218, 7.679], [0.467, 7.378, 8.766], [9.965, 6.861, 12.213], [3.265, 4.152, 5.445], [8.193, 6.123, 5.936], [9.105, 8.671, 5.409], [8.223, 5.837, 14.548], [6.56, 2.73, 12.439], [9.494, 0.578, 9.637], [7.041, 1.782, 11.268], [9.963, 10.041, 5.722], [0.976, 9.902, 5.202], [5.645, 8.907, 6.494], [2.952, 1.328, 8.394], [5.912, 0.683, 10.838], [2.347, 4.068, 14.499], [8.939, 6.597, 10.963], [2.669, 8.316, 10.413], [9.751, 0.45, 11.253], [3.086, 2.734, 14.005], [10.059, 9.45, 11.69], [2.338, 2.895, 5.973], [8.359, 1.007, 11.836], [3.479, 6.952, 9.931], [8.684, 5.059, 10.254], [3.351, 7.867, 7.568], [0.69, 3.065, 5.84], [9.98, 10.101, 7.344], [4.397, 5.188, 6.083], [5.012, 10.288, 9.838], [5.919, 9.169, 9.096], [7.612, 5.304, 13.07], [5.934, 4.643, 5.88], [2.359, 10.478, 5.817], [3.961, 5.355, 7.651], [3.424, 9.337, 5.395], [2.252, 0.192, 7.449], [2.692, 1.472, 5.223], [4.458, 0.77, 8.658], [8.807, 7.499, 6.542], [10.143, 7.243, 7.405], [4.354, 6.725, 5.468], [1.47, 8.559, 9.281], [2.515, 1.357, 14.696], [6.044, 4.985, 10.236], [9.003, 0.622, 8.125], [7.481, 0.161, 7.696], [1.501, 8.553, 18.179], [3.852, 5.013, 23.369], [5.002, 3.262, 23.794], [7.952, 8.564, 19.666], [6.452, 3.48, 14.259], [0.082, 6.795, 18.562], [2.812, 8.63, 19.714], [10.252, 3.272, 23.798], [3.879, 10.23, 19.459], [6.708, 4.881, 18.217], [1.404, 10.253, 20.149], [2.56, 3.27, 23.745], [4.209, 4.876, 17.988], [5.322, 5.013, 21.98], [9.14, 3.169, 19.858], [4.026, 1.77, 17.659], [5.321, 8.515, 21.977], [10.248, 10.271, 23.793], [4.027, 0.656, 15.945], [7.806, 10.269, 23.743], [7.848, 8.519, 21.786], [5.323, 1.516, 21.975], [1.29, 1.482, 18.256], [2.557, 10.267, 23.74], [9.198, 1.601, 17.765], [0.262, 3.414, 16.314], [2.601, 1.522, 21.785], [7.543, 2.195, 15.437], [2.599, 8.52, 21.781], [5.062, 4.918, 13.568], [4.999, 10.266, 23.79], [4.996, 6.764, 23.793], [5.579, 10.1, 15.393], [6.078, 6.047, 11.992], [1.187, 10.272, 22.267], [2.832, 1.424, 19.562], [7.85, 5.018, 21.788], [10.248, 6.768, 23.794], [0.313, 6.895, 16.522], [7.805, 6.772, 23.743], [1.495, 5.036, 17.985], [6.44, 3.266, 22.268], [7.922, 1.45, 19.706], [1.19, 3.272, 22.269], [6.749, 10.268, 20.171], [3.922, 6.952, 19.394], [7.852, 1.521, 21.787], [9.207, 10.39, 19.827], [7.809, 3.269, 23.745], [2.786, 5.011, 19.547], [3.85, 8.515, 23.366], [9.1, 8.518, 23.371], [8.088, 5.005, 19.705], [6.436, 6.765, 22.269], [9.103, 5.018, 23.372], [2.556, 6.77, 23.736], [3.855, 1.515, 23.369], [1.46, 6.696, 20.122], [0.13, 10.211, 18.409], [6.438, 10.267, 22.268], [0.071, 8.52, 21.981], [3.917, 3.187, 19.886], [6.608, 3.179, 20.144], [4.96, 7.412, 12.949], [6.619, 6.748, 20.085], [9.104, 1.521, 23.372], [0.942, 5.17, 15.599], [0.073, 1.524, 21.982], [2.601, 5.015, 21.783], [1.185, 6.769, 22.265], [9.12, 6.779, 20.025], [6.75, 8.255, 17.987], [0.071, 5.02, 21.979], [7.253, 4.894, 15.456], [2.401, 6.69, 15.054], [1.359, 8.486, 15.79], [0.219, 10.071, 16.342], [6.758, 1.708, 17.922], [7.894, 7.408, 14.845], [8.017, 10.274, 16.453], [5.54, 6.542, 18.222], [3.037, 9.511, 16.124], [4.301, 6.498, 14.548], [6.861, 8.72, 15.993], [1.258, 3.787, 10.736], [1.861, 8.077, 11.782], [1.419, 3.402, 20.06], [9.455, 8.491, 18.27], [4.624, 2.529, 14.645], [0.378, 1.485, 15.55], [10.382, 3.529, 9.251], [7.464, 2.716, 9.946], [9.487, 5.072, 18.221], [5.343, 3.234, 18.47], [0.117, 3.314, 18.413]]}, "structure_after_r2SCAN": {"cell_angstrom": [10.5, 10.5, 29.0], "elements": "O O O O O Si Si Si Si O Si Si O O O O O O O O Si Si O O Si Si O O O O Si O O Si Si O O Si O O Si Si Si Si O Si O O O O O O Si Si O O O Si O O O O O Si O O O O O Si O O Hf O Hf Hf Hf Hf O O O O O O O O O O O Hf O O O O O O O O O O O O O O Hf Hf Hf O O O O O Hf Hf Hf O O O O O Hf Hf Hf Hf Hf Hf O Hf O Hf Hf O O O O O Hf Hf O O Hf O O O O O Zr O O O O Zr O Zr Zr O O O O O Hg Hg O O Zr Zr", "tags": "0110100111100100111001010110001111000011111110111000011100000000001110012211112111212112212221211212122112122121212112121221222211221111212221121111111111111111111111", "positions_angstrom": [[1.5, 6.109, 8.537], [0.449, 1.282, 11.697], [4.631, 6.62, 15.881], [9.453, 1.032, 5.21], [0.286, 8.65, 13.837], [4.208, 8.184, 6.215], [9.647, 2.476, 6.005], [0.17, 8.153, 12.355], [7.187, 0.966, 16.546], [3.642, 9.485, 10.497], [7.184, 4.19, 9.54], [3.072, 6.487, 8.404], [7.533, 4.379, 7.906], [9.675, 7.054, 9.759], [8.498, 3.562, 5.592], [2.8, 2.696, 7.529], [2.265, 1.509, 9.838], [9.419, 5.116, 14.355], [7.24, 7.06, 11.083], [9.347, 2.106, 7.568], [7.524, 4.675, 6.32], [1.696, 2.221, 11.203], [7.769, 8.031, 7.649], [2.767, 2.408, 12.39], [6.704, 9.218, 7.679], [0.408, 7.302, 8.801], [9.734, 6.81, 12.182], [3.265, 4.152, 5.445], [8.193, 6.123, 5.936], [9.105, 8.671, 5.409], [7.872, 5.586, 14.425], [6.401, 2.603, 12.325], [9.496, 0.629, 9.619], [6.967, 1.657, 11.213], [9.963, 10.041, 5.722], [0.976, 9.902, 5.202], [5.645, 8.907, 6.494], [2.952, 1.328, 8.394], [5.875, 0.519, 10.83], [2.22, 4.032, 14.492], [8.72, 6.49, 10.942], [2.581, 8.249, 10.452], [9.694, 0.38, 11.219], [2.83, 2.593, 14.037], [9.944, 9.332, 11.473], [2.338, 2.895, 5.973], [8.304, 0.933, 11.802], [3.452, 6.923, 9.943], [8.502, 4.903, 10.303], [3.351, 7.867, 7.568], [0.69, 3.065, 5.84], [9.98, 10.101, 7.344], [4.397, 5.188, 6.083], [4.94, 10.207, 9.812], [5.86, 9.112, 9.054], [7.274, 5.177, 12.928], [5.934, 4.643, 5.88], [2.359, 10.478, 5.817], [3.961, 5.355, 7.651], [3.424, 9.337, 5.395], [2.252, 0.192, 7.449], [2.692, 1.472, 5.223], [4.458, 0.77, 8.658], [8.807, 7.499, 6.542], [10.143, 7.243, 7.405], [4.354, 6.725, 5.468], [1.379, 8.504, 9.32], [2.088, 1.266, 14.637], [5.835, 4.798, 10.112], [9.003, 0.622, 8.125], [7.481, 0.161, 7.696], [0.662, 8.217, 17.988], [2.938, 4.649, 23.145], [4.088, 2.898, 23.57], [7.085, 8.22, 19.44], [6.106, 3.224, 14.163], [-0.771, 6.458, 18.356], [1.96, 8.278, 19.528], [9.338, 2.908, 23.574], [3.04, 9.868, 19.369], [5.888, 4.527, 17.97], [0.525, 9.889, 19.934], [1.646, 2.905, 23.521], [3.374, 4.518, 17.783], [4.409, 4.649, 21.756], [8.284, 2.805, 19.606], [3.278, 1.361, 17.561], [4.408, 8.151, 21.753], [9.335, 9.906, 23.569], [3.434, 0.298, 15.85], [6.893, 9.905, 23.519], [6.935, 8.155, 21.562], [4.409, 1.152, 21.751], [0.5, 1.134, 18.071], [1.644, 9.902, 23.516], [8.478, 1.231, 17.568], [-0.253, 3.072, 16.053], [1.688, 1.157, 21.561], [7.108, 1.781, 15.182], [1.686, 8.156, 21.557], [4.732, 4.588, 13.302], [4.085, 9.901, 23.566], [4.083, 6.399, 23.568], [4.885, 9.674, 15.141], [5.743, 5.871, 11.889], [0.274, 9.907, 22.043], [2.008, 1.064, 19.393], [6.937, 4.653, 21.564], [9.334, 6.404, 23.57], [-0.384, 6.58, 16.332], [6.892, 6.408, 23.519], [0.711, 4.718, 17.758], [5.527, 2.901, 22.044], [7.059, 1.091, 19.497], [0.277, 2.908, 22.045], [5.873, 9.918, 19.925], [3.048, 6.606, 19.14], [6.938, 1.157, 21.563], [8.334, 10.035, 19.616], [6.895, 2.905, 23.521], [1.951, 4.67, 19.36], [2.936, 8.15, 23.142], [8.186, 8.154, 23.147], [7.25, 4.636, 19.476], [5.523, 6.401, 22.045], [8.19, 4.654, 23.148], [1.642, 6.406, 23.512], [2.941, 1.151, 23.145], [0.584, 6.338, 19.908], [-0.721, 9.88, 18.217], [5.525, 9.902, 22.044], [-0.842, 8.156, 21.757], [3.05, 2.859, 19.683], [5.736, 2.808, 19.915], [4.453, 7.067, 12.823], [5.728, 6.377, 19.855], [8.19, 1.156, 23.148], [0.462, 4.903, 15.544], [-0.84, 1.16, 21.758], [1.687, 4.651, 21.559], [0.272, 6.405, 22.041], [8.238, 6.422, 19.791], [5.892, 7.889, 17.76], [-0.842, 4.655, 21.755], [6.975, 4.566, 15.322], [1.77, 6.494, 14.915], [0.747, 8.193, 15.737], [-0.519, 9.747, 16.135], [6.006, 1.427, 17.616], [7.455, 7.123, 14.755], [7.241, 9.88, 16.368], [4.703, 6.178, 18.01], [2.374, 9.256, 16.189], [3.618, 6.004, 14.286], [6.165, 8.316, 15.783], [1.174, 3.701, 10.771], [1.71, 7.938, 11.772], [0.532, 3.088, 19.834], [8.614, 8.144, 18.054], [4.314, 2.335, 14.727], [-0.222, 1.129, 15.39], [10.187, 3.547, 9.403], [7.361, 2.579, 9.863], [8.684, 4.714, 18.0], [4.502, 2.89, 18.261], [-0.688, 2.966, 18.179]]}, "run_times": ["melt and quench of 2 cells with the learned potential PET-MAD, 64 runs (166 atoms): 2,075 to 6,027 s each on 4 vCPUs (AMD EPYC, Intel Xeon).", "r²SCAN relaxation, 120 runs (166 atoms): 161 to 1,134 s each on 16 vCPUs (AMD EPYC, Intel Xeon).", "HSE06 single point, 3 runs (166 atoms): 475 to 554 s each on 16 vCPUs (AMD EPYC)."]}